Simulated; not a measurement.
{"formula": "NiPtZn", "space_group": "Amm2", "property": "orbital make-up of the electronic states", "method": {"name": "r²SCAN, with Löwdin's projections of the states", "program": "our DFT code", "known_error": "In our tests on 61 crystals, our DFT code and VASP agreed within 0.05 eV on a centre and 1 point on a share nine times in ten, but another choice of orbitals often changes a share by 10 to 60% of itself, and typically moves a centre by 0.1 eV, or by 0.3 for an early metal's d and 0.7 for a metal's p."}, "notes": ["Our DFT code projects the states on free atoms' orbitals, made orthogonal by Löwdin's method, and our own script averages over energy, so counts and shares are approximate.", "A shell's centre is the mean energy of the middle 80% of its filled states, over all its element's atoms, and its marks are the means around their 10% and 90% points. Its count includes its share of the bonds, so a formally empty shell has one too.", "In our tests against measurement (in arXiv:1505.05245 and arXiv:2007.11150), r²SCAN put the d states of Zn and Cd 1.6 to 3.2 eV too high.", "Energies are from the Fermi level, and states are counted down to −12 eV, or −17 for Zn 3d. A shell may have gaps between its marks, so its centre is a mean and needn't be a level. Weight in a distant band can pull a mark far out, and the centre too.", "Densities of states are of both spins, and are converged to about 5%, except beside narrow peaks and in dips. Those at the Fermi level are averaged over about 0.1 eV, so beside a steep edge they take in its tail.", "The rest of the states lies in shells that aren't named, such as most elements' outer s, or in no orbital, as between the atoms. Most metals' empty p shells aren't projected on, so their neighbours' counts and shares take in part of that weight.", "These states are calculated without spin–orbit coupling, which would split Pt 5d."], "caution": "The crystal's structure or ground state is in some doubt; see the notes after the results.", "values": {"filled_shells": {"Ni 3d": {"electrons_per_atom": 8.9, "centre_eV": -1.51, "lower_mark_eV": -3.7, "upper_mark_eV": -0.5}, "Pt 5d": {"electrons_per_atom": 9.2, "centre_eV": -3.55, "lower_mark_eV": -6.0, "upper_mark_eV": -1.1}, "Zn 3d": {"electrons_per_atom": 10.0, "centre_eV": -7.4, "lower_mark_eV": -7.8, "upper_mark_eV": -6.4}}, "states_at_the_fermi_level_per_eV_per_atom": 0.5, "mean_states_per_eV_per_atom_in_ranges_from_the_fermi_level": {"−1.5 to 0 eV": 1.56, "−0.3 to 0 eV": 0.66, "0 to 0.3 eV": 0.46, "0 to 1.5 eV": 0.39}, "shares_at_the_fermi_level_percent": {"Ni 3d": 54, "Pt 5d": 22, "Zn 3d": 1, "the rest": 24}, "states_at_the_fermi_level_per_eV_per_atom_of_its_element": {"Ni 3d": 0.81, "Pt 5d": 0.33, "Zn 3d": 0.011}}, "structure": {"cell": {"a": 3.719, "b": 3.732, "c": 11.262}, "sites": [["Ni", "2a", 0, 0, 0], ["Ni", "2a", 0, 0, 0.3383], ["Pt", "2b", 0.5, 0, 0.1634], ["Pt", "2b", 0.5, 0, 0.8442], ["Zn", "2a", 0, 0, 0.6734], ["Zn", "2b", 0.5, 0, 0.5]], "relaxed_in": "r²SCAN", "starting_structure": "a calculated one from the Alexandria database"}, "ground_state": {"method": "r²SCAN", "program": "our DFT code", "energy_above_hull_meV_per_atom": 97, "magnetic_order": "ferromagnetic", "kind_of_order_is_decided_in_this_method": false}, "notes_on_the_results": {"notes": ["Within 1.5 eV of the Fermi level the density of states, per eV and atom and averaged over about 0.1 eV, is highest (2.17) at −0.80 eV. It stays above half of that from −1.98 to −0.28 eV, which reaches beyond those 1.5 eV. Within 1.5 eV of the Fermi level it is lowest (0.31) at the upper end of that range.", "The remaining notes are on the crystal's structure and ground state.", "The magnetic order is undecided, since the lowest states are too close to rank with confidence. DFT often gives a metal weak moments that the real one lacks, so this one's may not be real."]}, "run_times": {"this_property": ["Our DFT code, r²SCAN single point with density of states (6 atoms, 10×10×10 k-mesh, 6,498-point k-mesh for the density of states, spin-polarised): 2.6 min on 16 vCPUs (Intel Xeon)."]}}